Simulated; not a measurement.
{"formula": "Ag2HfF6", "space_group": "P2_1/c", "property": "effective masses", "method": {"name": "r²SCAN without spin–orbit coupling or phonons, as the bare bands' conductivity masses, averaged over each edge's carriers at 300 K", "program": "The DFT code and BoltzTraP2 26.3.1", "known_error": "We have no test on bands as narrow as its holes', whose masses depend strongly on the functional, and whose real carriers often hop as small polarons, while in our tests the electrons' masses of 12 semiconductors were 8% off HSE06's."}, "notes": ["A carrier's mass is the harmonic mean over directions.", "The distance to the next band is the least at one k-point, among the states within 0.1 eV of the edge.", "Values are capped at 50 mₑ. A heavier mass is only rough, and the interpolation's noise can make it far too light.", "Coordinates of k are in the reciprocal axes of the conventional cell.", "The remaining notes are on the crystal's structure and ground state.", "r²SCAN puts Cu's and Ag's filled d levels too high, so such a compound's gap is typically 1 to 2 eV too narrow, and can close."], "caution": "The crystal's structure or ground state is in some doubt; see the notes after the results.", "structure": {"cell": {"a": 5.907, "b": 6.039, "c": 9.673, "beta": 118.43}, "sites": [["Ag", "4e", 0.3221, 0.0718, 0.7689], ["Hf", "2a", 0, 0, 0], ["F", "4e", 0.0386, 0.1036, 0.2068], ["F", "4e", 0.2427, 0.7522, 0.6068], ["F", "4e", 0.3122, 0.1788, 0.04]], "relaxed_in": "r²SCAN", "starting_structure": "a calculated one from the Alexandria database"}, "values": {"electron_mass_mₑ": 0.59, "electron_masses_by_direction_mₑ": {"at 6° from the normal to the bc plane": 0.56, "along b": 0.6, "at 6° from c": 0.63}, "electron_density_of_states_mass_mₑ": 0.59, "effective_density_of_conduction_states_at_300_K_per_cm3": 1.1e+19, "conduction_bottom_at": "Γ", "distance_to_the_next_conduction_band_eV": 1.69, "hole_mass_mₑ": 14, "hole_masses_by_direction_mₑ": {"along b": 5.8, "at 11° from a": 33, "at 11° from the normal to the ab plane": "over 50"}, "hole_density_of_states_mass_mₑ": 17, "effective_density_of_valence_states_at_300_K_per_cm3": 1.8e+21, "valence_top_at": "near k = (0.33, 0, −0.33)", "distance_to_the_next_valence_band_eV": 0.0}, "ground_state": {"method": "r²SCAN", "program": "dft", "energy_above_hull_meV_per_atom": 74, "magnetic_order": "none"}, "notes_on_the_results": {"notes": ["Holes, whose edge lies at a point near k = (0.33, 0, −0.33): 5.79 mₑ along b, 33.3 at 11° from a and 83 at 11° from the normal to the ab plane, with a harmonic mean of 14.0. Their density-of-states mass, with all bands and valleys, is 17.1 mₑ. At the edge's own wavevector, the next band lies 0.03 eV lower. Among the states within 0.1 eV of the edge, that vertical distance falls to zero.", "The remaining notes are on the crystal's structure and ground state.", "The crystal lies 74 meV per atom above another structure of this formula, one built by analogy with a form of K₂HfF₆, in space group C2/c."]}, "run_times": {"this_property": ["r²SCAN single point with band energies, 5 runs (18 atoms, 36 k-points): from 8 s (bands at 55 k-points) to 23 s (bands at 294 k-points) on 16 vCPUs (AMD EPYC), summing to 74 s.", "r²SCAN single point with band energies (18 atoms, 36 k-points, bands at 1 k-point): 8 s on 4 vCPUs (AMD EPYC).", "BoltzTraP2, band interpolation and Boltzmann transport (18 atoms, 11 bands, 453 irreducible k-points): 6 s on 4 vCPUs (AMD EPYC).", "Together these used 21 vCPU-minutes."]}}